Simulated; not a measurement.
{"material": "amorphous Al₀.₉Ga₀.₁O₁.₀₉N₀.₂₇ on GaN", "family": "amorphous insulators on GaN and silicon carbide", "design": {"channel": "GaN", "host": "Al", "guest": "Ga", "share": 0.1, "nitrogen": 0.2}, "what": "one periodic stack of amorphous Al₀.₉Ga₀.₁O₁.₀₉N₀.₂₇ and GaN(0001), with two interfaces", "formula": "Al51Ga126H18N137O69", "method": "Quenched from the melt with the learned potential PET-MAD, and partly relaxed in r²SCAN with the channel's inner planes held. The barriers use this stack's line-up, HSE06 edges for the channel, and dielectric-dependent PBE0 edges for the vibrating glass. The channel is two mirrored halves, whose backs are capped with hydrogen and face each other across a gap.", "check_against_measurements": {"summary": "Barriers for holes were compared with 18 photoemission values from three groups, mostly of simple oxides on GaN. A change of insulator within one group's values was 0.63 eV off, against 1.03 eV for predicting no change, but among the metal oxides alone it was hardly better than predicting no change. Barriers for electrons failed the same check (1.6 eV off, no better than no change), and oxynitrides, the interface's own dipole and the other properties are unchecked.", "properties": {"barrier for holes": {"bar": "missed, with an error in a change of 0.63 eV, where 0.5 was allowed and predicting no change gives 1.03", "least_change_taken_as_resolved": "0.65 eV"}}, "failed": {"barrier for electrons": "an error in a change of 1.63 eV, against a bar of 0.50 and 1.60 for predicting no change"}}, "known_limit": "Against 12 measured cases on GaN and SiC, ten of this method's conduction edges were within about 0.8 eV, as often high as low. MgO's was about 3 eV too low, and that of an oxide of Al and Ti 1.5 eV too high. So a change in the barrier for electrons between insulators was no better than predicting none.", "caveats": ["By our own rule, a cell is partly crystallised if its cations' strongest Bragg peak is over half a perfect crystal's. Glassy ones have 0.15 to 0.4 of it, and some lie between.", "The hybrid's gaps of these glasses can miss those of real films by about 2 eV either way. Silica's is 9.9 eV against a measured 8.9 (Afanas'ev and Stesmans, 2000), and MgO's barriers on GaN are 2.3 eV for holes and 0.1 for electrons, against a measured 1.2 and 2.8 (Supardan and colleagues, 2019)."], "against_photoemission": "This very pair wasn't compared. In the check's Al₂O₃ on GaN, the insulator's conduction edge over the channel's valence edge is 0.13 eV above the median of 3 series of measurements (whose values span 0.8 eV), and the barrier for holes is within 0.1 eV of the median of 2 series of measurements (whose values span 0.8 eV). Nitrogen moves the valence edge, and this design may miss by another amount.", "quench_ps": 13.8, "partly_crystallised": false, "strongest_bragg_peak_of_the_cations": 0.2, "barriers_ev": {"electrons": 0.966, "holes": 1.632}, "r2scan_gap_at_one_k_point_ev": 0.105, "largest_force_left_ev_angstrom": 0.034, "structure_from_learned_potential": {"lattice_angstrom": [[9.567, 5.524, 0.0], [-9.567, 5.524, 0.0], [0.0, 0.0, 47.115]], "sites_fractional": [["Ga", 0.9936, 0.5036, 0.5958], ["Ga", 0.1692, 0.8364, 0.5887], ["Ga", 0.0012, 0.0036, 0.5939], ["Ga", 0.1611, 0.3365, 0.5925], ["Ga", 0.3441, 0.6632, 0.596], ["Ga", 0.3427, 0.1816, 0.5986], ["Ga", 0.4908, 0.5181, 0.5972], ["Ga", 0.6683, 0.8377, 0.5934], ["Ga", 0.5004, 0.9921, 0.5961], ["Ga", 0.664, 0.3398, 0.5948], ["Ga", 0.8268, 0.6643, 0.592], ["Ga", 0.8335, 0.1658, 0.5988], ["N", 0.171, 0.6674, 0.5847], ["N", 0.3372, 0.0068, 0.5842], ["N", 0.1695, 0.171, 0.5837], ["N", 0.3222, 0.4936, 0.579], ["N", 0.4998, 0.8317, 0.5801], ["N", 0.5003, 0.3479, 0.5826], ["N", 0.6633, 0.6694, 0.5808], ["N", 0.8359, 0.0063, 0.5814], ["N", 0.6659, 0.1675, 0.5845], ["N", 0.832, 0.502, 0.5802], ["N", 0.0002, 0.8343, 0.5815], ["N", 0.9938, 0.3347, 0.5833], ["Ga", 0.1677, 0.6647, 0.5402], ["Ga", 0.3365, 0.0035, 0.5403], ["Ga", 0.1683, 0.1677, 0.5405], ["Ga", 0.3331, 0.4993, 0.5388], ["Ga", 0.4999, 0.833, 0.5395], ["Ga", 0.5001, 0.3362, 0.5411], ["Ga", 0.6647, 0.6661, 0.5396], ["Ga", 0.833, 0.0013, 0.54], ["Ga", 0.6673, 0.1669, 0.5414], ["Ga", 0.8327, 0.4995, 0.5394], ["Ga", 0.9987, 0.8334, 0.539], ["Ga", 0.9983, 0.3326, 0.5404], ["N", 0.0, 0.5, 0.5268], ["N", 0.1667, 0.8333, 0.5268], ["N", 0.0, 0.0, 0.5268], ["N", 0.1667, 0.3333, 0.5268], ["N", 0.3333, 0.6667, 0.5268], ["N", 0.3333, 0.1667, 0.5268], ["N", 0.5, 0.5, 0.5268], ["N", 0.6667, 0.8333, 0.5268], ["N", 0.5, 0.0, 0.5268], ["N", 0.6667, 0.3333, 0.5268], ["N", 0.8333, 0.6667, 0.5268], ["N", 0.8333, 0.1667, 0.5268], ["Ga", 0.0, 0.5, 0.4853], ["Ga", 0.1667, 0.8333, 0.4853], ["Ga", 0.0, 0.0, 0.4853], ["Ga", 0.1667, 0.3333, 0.4853], ["Ga", 0.3333, 0.6667, 0.4853], ["Ga", 0.3333, 0.1667, 0.4853], ["Ga", 0.5, 0.5, 0.4853], ["Ga", 0.6667, 0.8333, 0.4853], ["Ga", 0.5, 0.0, 0.4853], ["Ga", 0.6667, 0.3333, 0.4853], ["Ga", 0.8333, 0.6667, 0.4853], ["Ga", 0.8333, 0.1667, 0.4853], ["N", 0.1667, 0.6667, 0.4717], ["N", 0.3333, 1.0, 0.4717], ["N", 0.1667, 0.1667, 0.4717], ["N", 0.3333, 0.5, 0.4717], ["N", 0.5, 0.8333, 0.4717], ["N", 0.5, 0.3333, 0.4717], ["N", 0.6667, 0.6667, 0.4717], ["N", 0.8333, 1.0, 0.4717], ["N", 0.6667, 0.1667, 0.4717], ["N", 0.8333, 0.5, 0.4717], ["N", 0.0, 0.8333, 0.4717], ["N", 1.0, 0.3333, 0.4717], ["Ga", 0.1667, 0.6667, 0.4301], ["Ga", 0.3333, 1.0, 0.4301], ["Ga", 0.1667, 0.1667, 0.4301], ["Ga", 0.3333, 0.5, 0.4301], ["Ga", 0.5, 0.8333, 0.4301], ["Ga", 0.5, 0.3333, 0.4301], ["Ga", 0.6667, 0.6667, 0.4301], ["Ga", 0.8333, 1.0, 0.4301], ["Ga", 0.6667, 0.1667, 0.4301], ["Ga", 0.8333, 0.5, 0.4301], ["Ga", 0.0, 0.8333, 0.4301], ["Ga", 1.0, 0.3333, 0.4301], ["N", 0.0, 0.5, 0.4166], ["N", 0.1667, 0.8333, 0.4166], ["N", 0.0, 0.0, 0.4166], ["N", 0.1667, 0.3333, 0.4166], ["N", 0.3333, 0.6667, 0.4166], ["N", 0.3333, 0.1667, 0.4166], ["N", 0.5, 0.5, 0.4166], ["N", 0.6667, 0.8333, 0.4166], ["N", 0.5, 0.0, 0.4166], ["N", 0.6667, 0.3333, 0.4166], ["N", 0.8333, 0.6667, 0.4166], ["N", 0.8333, 0.1667, 0.4166], ["Ga", 0.0, 0.5, 0.375], ["Ga", 0.1667, 0.8333, 0.375], ["Ga", 0.0, 0.0, 0.375], ["Ga", 0.1667, 0.3333, 0.375], ["Ga", 0.3333, 0.6667, 0.375], ["Ga", 0.3333, 0.1667, 0.375], ["Ga", 0.5, 0.5, 0.375], ["Ga", 0.6667, 0.8333, 0.375], ["Ga", 0.5, 0.0, 0.375], ["Ga", 0.6667, 0.3333, 0.375], ["Ga", 0.8333, 0.6667, 0.375], ["Ga", 0.8333, 0.1667, 0.375], ["N", 0.1667, 0.6667, 0.3614], ["N", 0.3333, 1.0, 0.3614], ["N", 0.1667, 0.1667, 0.3614], ["N", 0.3333, 0.5, 0.3614], ["N", 0.5, 0.8333, 0.3614], ["N", 0.5, 0.3333, 0.3614], ["N", 0.6667, 0.6667, 0.3614], ["N", 0.8333, 1.0, 0.3614], ["N", 0.6667, 0.1667, 0.3614], ["N", 0.8333, 0.5, 0.3614], ["N", 0.0, 0.8333, 0.3614], ["N", 1.0, 0.3333, 0.3614], ["H", 0.3333, 1.0, 0.3398], ["H", 0.1667, 0.1667, 0.3398], ["H", 0.3333, 0.5, 0.3398], ["H", 0.5, 0.8333, 0.3398], ["H", 0.6667, 0.6667, 0.3398], ["H", 0.6667, 0.1667, 0.3398], ["H", 0.8333, 0.5, 0.3398], ["H", 0.0, 0.8333, 0.3398], ["H", 1.0, 0.3333, 0.3398], ["Ga", 0.0047, 0.4961, 0.0005], ["Ga", 0.1725, 0.8301, 0.003], ["Ga", 0.0082, 0.9969, 0.0005], ["Ga", 0.1724, 0.3283, 0.0024], ["Ga", 0.3341, 0.6531, 0.999], ["Ga", 0.3466, 0.1724, 0.0017], ["Ga", 0.5109, 0.5088, 0.003], ["Ga", 0.672, 0.8333, 0.9989], ["Ga", 0.5043, 0.9931, 0.9998], ["Ga", 0.6729, 0.3328, 0.0018], ["Ga", 0.8412, 0.6647, 0.9995], ["Ga", 0.8373, 0.1652, 0.9947], ["N", 0.1704, 0.6616, 0.0143], ["N", 0.3412, 0.0013, 0.0131], ["N", 0.1735, 0.1619, 0.0143], ["N", 0.338, 0.4947, 0.015], ["N", 0.502, 0.8255, 0.0133], ["N", 0.5086, 0.338, 0.0148], ["N", 0.6799, 0.6739, 0.0143], ["N", 0.8406, 0.0013, 0.0116], ["N", 0.6699, 0.1626, 0.0124], ["N", 0.8393, 0.4993, 0.0144], ["N", 0.0051, 0.8307, 0.0142], ["N", 0.0026, 0.3273, 0.0127], ["Ga", 0.1671, 0.6651, 0.0554], ["Ga", 0.335, 0.0006, 0.0553], ["Ga", 0.1673, 0.1658, 0.0556], ["Ga", 0.3337, 0.5, 0.0559], ["Ga", 0.5002, 0.8316, 0.0547], ["Ga", 0.5012, 0.3341, 0.0559], ["Ga", 0.6693, 0.6689, 0.0554], ["Ga", 0.8341, 0.0009, 0.054], ["Ga", 0.6677, 0.1657, 0.0545], ["Ga", 0.8343, 0.5006, 0.0554], ["Ga", 0.9999, 0.8328, 0.0555], ["Ga", 0.9991, 0.3317, 0.0546], ["N", 0.0, 0.5, 0.0687], ["N", 0.1667, 0.8333, 0.0687], ["N", 0.0, 0.0, 0.0687], ["N", 0.1667, 0.3333, 0.0687], ["N", 0.3333, 0.6667, 0.0687], ["N", 0.3333, 0.1667, 0.0687], ["N", 0.5, 0.5, 0.0687], ["N", 0.6667, 0.8333, 0.0687], ["N", 0.5, 0.0, 0.0687], ["N", 0.6667, 0.3333, 0.0687], ["N", 0.8333, 0.6667, 0.0687], ["N", 0.8333, 0.1667, 0.0687], ["Ga", 0.0, 0.5, 0.1102], ["Ga", 0.1667, 0.8333, 0.1102], ["Ga", 0.0, 0.0, 0.1102], ["Ga", 0.1667, 0.3333, 0.1102], ["Ga", 0.3333, 0.6667, 0.1102], ["Ga", 0.3333, 0.1667, 0.1102], ["Ga", 0.5, 0.5, 0.1102], ["Ga", 0.6667, 0.8333, 0.1102], ["Ga", 0.5, 0.0, 0.1102], ["Ga", 0.6667, 0.3333, 0.1102], ["Ga", 0.8333, 0.6667, 0.1102], ["Ga", 0.8333, 0.1667, 0.1102], ["N", 0.1667, 0.6667, 0.1238], ["N", 0.3333, 1.0, 0.1238], ["N", 0.1667, 0.1667, 0.1238], ["N", 0.3333, 0.5, 0.1238], ["N", 0.5, 0.8333, 0.1238], ["N", 0.5, 0.3333, 0.1238], ["N", 0.6667, 0.6667, 0.1238], ["N", 0.8333, 1.0, 0.1238], ["N", 0.6667, 0.1667, 0.1238], ["N", 0.8333, 0.5, 0.1238], ["N", 0.0, 0.8333, 0.1238], ["N", 1.0, 0.3333, 0.1238], ["Ga", 0.1667, 0.6667, 0.1654], ["Ga", 0.3333, 1.0, 0.1654], ["Ga", 0.1667, 0.1667, 0.1654], ["Ga", 0.3333, 0.5, 0.1654], ["Ga", 0.5, 0.8333, 0.1654], ["Ga", 0.5, 0.3333, 0.1654], ["Ga", 0.6667, 0.6667, 0.1654], ["Ga", 0.8333, 1.0, 0.1654], ["Ga", 0.6667, 0.1667, 0.1654], ["Ga", 0.8333, 0.5, 0.1654], ["Ga", 0.0, 0.8333, 0.1654], ["Ga", 1.0, 0.3333, 0.1654], ["N", 0.0, 0.5, 0.179], ["N", 0.1667, 0.8333, 0.179], ["N", 0.0, 0.0, 0.179], ["N", 0.1667, 0.3333, 0.179], ["N", 0.3333, 0.6667, 0.179], ["N", 0.3333, 0.1667, 0.179], ["N", 0.5, 0.5, 0.179], ["N", 0.6667, 0.8333, 0.179], ["N", 0.5, 0.0, 0.179], ["N", 0.6667, 0.3333, 0.179], ["N", 0.8333, 0.6667, 0.179], ["N", 0.8333, 0.1667, 0.179], ["Ga", 0.0, 0.5, 0.2205], ["Ga", 0.1667, 0.8333, 0.2205], ["Ga", 0.0, 0.0, 0.2205], ["Ga", 0.1667, 0.3333, 0.2205], ["Ga", 0.3333, 0.6667, 0.2205], ["Ga", 0.3333, 0.1667, 0.2205], ["Ga", 0.5, 0.5, 0.2205], ["Ga", 0.6667, 0.8333, 0.2205], ["Ga", 0.5, 0.0, 0.2205], ["Ga", 0.6667, 0.3333, 0.2205], ["Ga", 0.8333, 0.6667, 0.2205], ["Ga", 0.8333, 0.1667, 0.2205], ["N", 0.1667, 0.6667, 0.2341], ["N", 0.3333, 1.0, 0.2341], ["N", 0.1667, 0.1667, 0.2341], ["N", 0.3333, 0.5, 0.2341], ["N", 0.5, 0.8333, 0.2341], ["N", 0.5, 0.3333, 0.2341], ["N", 0.6667, 0.6667, 0.2341], ["N", 0.8333, 1.0, 0.2341], ["N", 0.6667, 0.1667, 0.2341], ["N", 0.8333, 0.5, 0.2341], ["N", 0.0, 0.8333, 0.2341], ["N", 1.0, 0.3333, 0.2341], ["H", 0.3333, 1.0, 0.2557], ["H", 0.1667, 0.1667, 0.2557], ["H", 0.3333, 0.5, 0.2557], ["H", 0.5, 0.8333, 0.2557], ["H", 0.6667, 0.6667, 0.2557], ["H", 0.6667, 0.1667, 0.2557], ["H", 0.8333, 0.5, 0.2557], ["H", 0.0, 0.8333, 0.2557], ["H", 1.0, 0.3333, 0.2557], ["O", 0.0671, 0.1845, 0.6903], ["N", 0.7722, 0.2617, 0.79], ["O", 0.9203, 0.484, 0.7471], ["O", 0.0862, 0.5932, 0.8781], ["Ga", 0.576, 0.9901, 0.7314], ["Al", 0.7045, 0.6901, 0.9438], ["N", 0.8504, 0.1707, 0.642], ["O", 0.2385, 0.4347, 0.8653], ["O", 0.3036, 0.2805, 0.8228], ["O", 0.3597, 0.1863, 0.691], ["N", 0.5656, 0.1531, 0.6765], ["Al", 0.3002, 0.5301, 0.656], ["Al", 0.6019, 0.424, 0.7436], ["O", 0.4902, 0.9439, 0.9604], ["O", 0.0234, 0.3367, 0.7417], ["Al", 0.3778, 0.0395, 0.6911], ["O", 0.5209, 0.4964, 0.8125], ["Al", 0.1787, 0.7812, 0.8887], ["Ga", 0.6778, 0.0915, 0.8688], ["Al", 0.3424, 0.598, 0.7869], ["N", 0.8125, 0.1531, 0.9545], ["N", 0.8516, 0.2714, 0.8618], ["O", 0.3322, 0.7688, 0.8626], ["N", 0.8808, 0.8938, 0.6827], ["Al", 0.5249, 0.379, 0.949], ["Al", 0.9298, 0.3205, 0.9367], ["Al", 0.127, 0.0025, 0.8834], ["Al", 0.6526, 0.6455, 0.7951], ["N", 0.5095, 0.2926, 0.7713], ["O", 0.9853, 0.8516, 0.8583], ["O", 0.3284, 0.5797, 0.824], ["O", 0.6691, 0.3689, 0.6335], ["Al", 0.9169, 0.5586, 0.7121], ["Al", 0.2035, 0.5711, 0.8514], ["O", 0.3234, 0.4326, 0.7752], ["O", 0.2018, 0.8856, 0.6866], ["O", 0.9863, 0.9802, 0.6331], ["Ga", 0.0059, 0.8237, 0.6935], ["O", 0.5533, 0.9621, 0.7702], ["Ga", 0.9436, 0.078, 0.6613], ["Al", 0.2639, 0.7581, 0.6969], ["Al", 0.8092, 0.5237, 0.6524], ["N", 0.9963, 0.214, 0.8177], ["O", 0.614, 0.4769, 0.9192], ["O", 0.5294, 0.7011, 0.7823], ["O", 0.295, 0.5744, 0.7313], ["O", 0.1101, 0.6277, 0.7123], ["O", 0.5124, 0.9376, 0.6334], ["O", 0.0887, 0.3565, 0.9185], ["Al", 0.4061, 0.3464, 0.7916], ["O", 0.8824, 0.3749, 0.6853], ["Al", 0.6709, 0.3605, 0.7928], ["Al", 0.6918, 0.8549, 0.8883], ["Ga", 0.6562, 0.0768, 0.6552], ["N", 0.0882, 0.1431, 0.8673], ["O", 0.0283, 0.9991, 0.8098], ["Al", 0.3181, 0.7928, 0.9508], ["N", 0.8591, 0.6733, 0.9578], ["O", 0.9612, 0.0784, 0.7548], ["Al", 0.1994, 0.1631, 0.9484], ["O", 0.51, 0.6994, 0.8893], ["Al", 0.0551, 0.2038, 0.7302], ["Al", 0.1225, 0.5313, 0.7414], ["Al", 0.71, 0.8515, 0.6984], ["O", 0.8221, 0.5633, 0.8724], ["O", 0.6963, 0.8443, 0.6327], ["Al", 0.5252, 0.5459, 0.8987], ["Al", 0.2544, 0.259, 0.6912], ["Al", 0.1289, 0.1653, 0.829], ["O", 0.5461, 0.5385, 0.9642], ["O", 0.8542, 0.407, 0.9152], ["O", 0.5923, 0.6956, 0.6807], ["O", 0.9432, 0.7308, 0.7294], ["O", 0.6683, 0.8836, 0.7323], ["Al", 0.9009, 0.4553, 0.8792], ["Al", 0.3817, 0.4616, 0.84], ["Al", 0.8252, 0.4906, 0.9458], ["Al", 0.8541, 0.303, 0.7535], ["O", 0.1904, 0.6122, 0.7759], ["O", 0.1899, 0.3101, 0.9632], ["Al", 0.6583, 0.9889, 0.9429], ["O", 0.5225, 0.4875, 0.864], ["O", 0.3577, 0.4334, 0.6784], ["Al", 0.6828, 0.5248, 0.8461], ["Al", 0.037, 0.8285, 0.9462], ["O", 0.7513, 0.9869, 0.7979], ["Al", 0.9312, 0.1494, 0.8556], ["O", 0.3727, 0.219, 0.9614], ["O", 0.374, 0.2133, 0.6364], ["O", 0.9262, 0.6438, 0.6787], ["N", 0.6461, 0.4491, 0.6816], ["N", 0.3025, 0.6261, 0.9596], ["Al", 0.663, 0.8636, 0.7697], ["Al", 0.8914, 0.737, 0.8874], ["Al", 0.9617, 0.3632, 0.6533], ["O", 0.0532, 0.5256, 0.8253], ["Al", 0.3436, 0.4552, 0.7385], ["O", 0.1338, 0.4023, 0.6448], ["Ga", 0.9154, 0.3326, 0.8202], ["O", 0.1805, 0.8214, 0.9631], ["O", 0.2385, 0.2815, 0.7282], ["Al", 0.1893, 0.3011, 0.8935], ["O", 0.7234, 0.542, 0.7719], ["N", 0.7039, 0.4316, 0.7115], ["N", 0.7513, 0.7492, 0.9056], ["O", 0.2618, 0.9569, 0.8687], ["O", 0.6672, 0.363, 0.9628], ["O", 0.3402, 0.6981, 0.6714], ["Al", 0.5376, 0.5266, 0.6903], ["Al", 0.832, 0.8203, 0.6455], ["Al", 0.1165, 0.676, 0.8013], ["O", 0.7607, 0.6923, 0.8267], ["O", 0.2513, 0.8297, 0.814], ["O", 0.9594, 0.4611, 0.9621], ["O", 0.8164, 0.6666, 0.6318], ["N", 0.0588, 0.8292, 0.9078], ["O", 0.6374, 0.9378, 0.6799], ["O", 0.2, 0.1502, 0.9118], ["Al", 0.5232, 0.2793, 0.6583], ["O", 0.6955, 0.3972, 0.8281], ["Al", 0.7113, 0.2767, 0.6993], ["O", 0.5478, 0.0318, 0.835], ["Al", 0.8816, 0.7076, 0.7638], ["O", 0.0668, 0.9958, 0.9617], ["Al", 0.9436, 0.8216, 0.8221], ["Al", 0.9326, 0.0683, 0.7909], ["Al", 0.6448, 0.0678, 0.7997], ["Al", 0.5277, 0.786, 0.6525], ["O", 0.4062, 0.9213, 0.7136], ["O", 0.7886, 0.7943, 0.7745], ["Al", 0.4388, 0.8063, 0.8934], ["O", 0.7197, 0.1816, 0.7293], ["O", 0.3055, 0.798, 0.9143], ["O", 0.6796, 0.8363, 0.9578], ["O", 0.7769, 0.9857, 0.8612], ["Al", 0.2481, 0.4636, 0.9408], ["O", 0.9869, 0.7275, 0.7946], ["N", 0.4313, 0.6193, 0.6279], ["O", 0.945, 0.4919, 0.6341], ["N", 0.6108, 0.9662, 0.9024], ["O", 0.3515, 0.4362, 0.9149], ["Al", 0.3552, 0.918, 0.8416], ["O", 0.5151, 0.5059, 0.7279]]}, "structure_after_r2scan": {"lattice_angstrom": [[9.567, 5.524, 0.0], [-9.567, 5.524, 0.0], [0.0, 0.0, 47.115]], "sites_fractional": [["Ga", 0.9953, 0.5069, 0.596], ["Ga", 0.1673, 0.8366, 0.604], ["Ga", 0.9991, 0.9989, 0.5938], ["Ga", 0.1599, 0.3337, 0.5907], ["Ga", 0.3373, 0.661, 0.5958], ["Ga", 0.3401, 0.177, 0.5982], ["Ga", 0.4887, 0.5163, 0.5971], ["Ga", 0.6654, 0.8368, 0.5933], ["Ga", 0.4926, 0.9896, 0.5956], ["Ga", 0.6621, 0.3392, 0.5946], ["Ga", 0.8285, 0.6669, 0.5919], ["Ga", 0.8305, 0.1651, 0.5986], ["N", 0.1693, 0.6658, 0.5842], ["N", 0.3354, 0.0075, 0.5837], ["N", 0.1666, 0.1683, 0.5833], ["N", 0.3222, 0.4926, 0.5788], ["N", 0.4976, 0.8302, 0.5802], ["N", 0.4985, 0.3472, 0.5825], ["N", 0.6606, 0.6682, 0.581], ["N", 0.8335, 0.0057, 0.5817], ["N", 0.6636, 0.1665, 0.5845], ["N", 0.8302, 0.5014, 0.5804], ["N", 0.9977, 0.8333, 0.5816], ["N", 0.992, 0.3336, 0.5834], ["Ga", 0.1677, 0.6678, 0.5421], ["Ga", 0.3327, 0.0003, 0.542], ["Ga", 0.1679, 0.1663, 0.5405], ["Ga", 0.3333, 0.5002, 0.5387], ["Ga", 0.4992, 0.8329, 0.5397], ["Ga", 0.4991, 0.3354, 0.5412], ["Ga", 0.6652, 0.6661, 0.5399], ["Ga", 0.8334, 0.0011, 0.5404], ["Ga", 0.6658, 0.1659, 0.5416], ["Ga", 0.833, 0.5, 0.5396], ["Ga", 0.0015, 0.8333, 0.5407], ["Ga", 0.9976, 0.3336, 0.5406], ["N", 0.0, 0.5, 0.5268], ["N", 0.1667, 0.8333, 0.5268], ["N", 0.0, 0.0, 0.5268], ["N", 0.1667, 0.3333, 0.5268], ["N", 0.3333, 0.6667, 0.5268], ["N", 0.3333, 0.1667, 0.5268], ["N", 0.5, 0.5, 0.5268], ["N", 0.6667, 0.8333, 0.5268], ["N", 0.5, 0.0, 0.5268], ["N", 0.6667, 0.3333, 0.5268], ["N", 0.8333, 0.6667, 0.5268], ["N", 0.8333, 0.1667, 0.5268], ["Ga", 0.0, 0.5, 0.4853], ["Ga", 0.1667, 0.8333, 0.4853], ["Ga", 0.0, 0.0, 0.4853], ["Ga", 0.1667, 0.3333, 0.4853], ["Ga", 0.3333, 0.6667, 0.4853], ["Ga", 0.3333, 0.1667, 0.4853], ["Ga", 0.5, 0.5, 0.4853], ["Ga", 0.6667, 0.8333, 0.4853], ["Ga", 0.5, 0.0, 0.4853], ["Ga", 0.6667, 0.3333, 0.4853], ["Ga", 0.8333, 0.6667, 0.4853], ["Ga", 0.8333, 0.1667, 0.4853], ["N", 0.1667, 0.6667, 0.4717], ["N", 0.3333, 1.0, 0.4717], ["N", 0.1667, 0.1667, 0.4717], ["N", 0.3333, 0.5, 0.4717], ["N", 0.5, 0.8333, 0.4717], ["N", 0.5, 0.3333, 0.4717], ["N", 0.6667, 0.6667, 0.4717], ["N", 0.8333, 1.0, 0.4717], ["N", 0.6667, 0.1667, 0.4717], ["N", 0.8333, 0.5, 0.4717], ["N", 0.0, 0.8333, 0.4717], ["N", 1.0, 0.3333, 0.4717], ["Ga", 0.1667, 0.6667, 0.4301], ["Ga", 0.3333, 1.0, 0.4301], ["Ga", 0.1667, 0.1667, 0.4301], ["Ga", 0.3333, 0.5, 0.4301], ["Ga", 0.5, 0.8333, 0.4301], ["Ga", 0.5, 0.3333, 0.4301], ["Ga", 0.6667, 0.6667, 0.4301], ["Ga", 0.8333, 1.0, 0.4301], ["Ga", 0.6667, 0.1667, 0.4301], ["Ga", 0.8333, 0.5, 0.4301], ["Ga", 0.0, 0.8333, 0.4301], ["Ga", 1.0, 0.3333, 0.4301], ["N", 0.0, 0.5, 0.4166], ["N", 0.1667, 0.8333, 0.4166], ["N", 0.0, 0.0, 0.4166], ["N", 0.1667, 0.3333, 0.4166], ["N", 0.3333, 0.6667, 0.4166], ["N", 0.3333, 0.1667, 0.4166], ["N", 0.5, 0.5, 0.4166], ["N", 0.6667, 0.8333, 0.4166], ["N", 0.5, 0.0, 0.4166], ["N", 0.6667, 0.3333, 0.4166], ["N", 0.8333, 0.6667, 0.4166], ["N", 0.8333, 0.1667, 0.4166], ["Ga", 0.0, 0.5, 0.375], ["Ga", 0.1667, 0.8333, 0.375], ["Ga", 0.0, 0.0, 0.375], ["Ga", 0.1667, 0.3333, 0.375], ["Ga", 0.3333, 0.6667, 0.375], ["Ga", 0.3333, 0.1667, 0.375], ["Ga", 0.5, 0.5, 0.375], ["Ga", 0.6667, 0.8333, 0.375], ["Ga", 0.5, 0.0, 0.375], ["Ga", 0.6667, 0.3333, 0.375], ["Ga", 0.8333, 0.6667, 0.375], ["Ga", 0.8333, 0.1667, 0.375], ["N", 0.1667, 0.6667, 0.3614], ["N", 0.3333, 1.0, 0.3614], ["N", 0.1667, 0.1667, 0.3614], ["N", 0.3333, 0.5, 0.3614], ["N", 0.5, 0.8333, 0.3614], ["N", 0.5, 0.3333, 0.3614], ["N", 0.6667, 0.6667, 0.3614], ["N", 0.8333, 1.0, 0.3614], ["N", 0.6667, 0.1667, 0.3614], ["N", 0.8333, 0.5, 0.3614], ["N", 0.0, 0.8333, 0.3614], ["N", 1.0, 0.3333, 0.3614], ["H", 0.3333, 1.0, 0.3398], ["H", 0.1667, 0.1667, 0.3398], ["H", 0.3333, 0.5, 0.3398], ["H", 0.5, 0.8333, 0.3398], ["H", 0.6667, 0.6667, 0.3398], ["H", 0.6667, 0.1667, 0.3398], ["H", 0.8333, 0.5, 0.3398], ["H", 0.0, 0.8333, 0.3398], ["H", 1.0, 0.3333, 0.3398], ["Ga", 0.002, 0.496, 0.0006], ["Ga", 0.1691, 0.8306, 0.0026], ["Ga", 0.006, 0.998, 0.0004], ["Ga", 0.1692, 0.3286, 0.0024], ["Ga", 0.3302, 0.6529, 0.9986], ["Ga", 0.3442, 0.1735, 0.0012], ["Ga", 0.5079, 0.5095, 0.0037], ["Ga", 0.6682, 0.8323, 0.9983], ["Ga", 0.5006, 0.9927, 0.9995], ["Ga", 0.6698, 0.3339, 0.0011], ["Ga", 0.8377, 0.6662, 0.9992], ["Ga", 0.8333, 0.1644, 0.9943], ["N", 0.1675, 0.6626, 0.0143], ["N", 0.3385, 0.0021, 0.0128], ["N", 0.1719, 0.1629, 0.0142], ["N", 0.3344, 0.4949, 0.0151], ["N", 0.4992, 0.8256, 0.0131], ["N", 0.5064, 0.3381, 0.0148], ["N", 0.6778, 0.675, 0.0145], ["N", 0.8377, 0.001, 0.0113], ["N", 0.6667, 0.1634, 0.012], ["N", 0.8364, 0.5, 0.014], ["N", 0.0026, 0.8316, 0.014], ["N", 0.9994, 0.327, 0.0127], ["Ga", 0.1668, 0.6654, 0.0554], ["Ga", 0.3348, 0.0007, 0.0551], ["Ga", 0.1671, 0.1659, 0.0556], ["Ga", 0.3331, 0.5002, 0.056], ["Ga", 0.4999, 0.8316, 0.0546], ["Ga", 0.5011, 0.334, 0.0559], ["Ga", 0.6695, 0.6694, 0.0555], ["Ga", 0.8335, 0.0007, 0.0538], ["Ga", 0.6672, 0.166, 0.0543], ["Ga", 0.8339, 0.5007, 0.0552], ["Ga", 0.9995, 0.8327, 0.0554], ["Ga", 0.9985, 0.3316, 0.0546], ["N", 0.0, 0.5, 0.0687], ["N", 0.1667, 0.8333, 0.0687], ["N", 0.0, 0.0, 0.0687], ["N", 0.1667, 0.3333, 0.0687], ["N", 0.3333, 0.6667, 0.0687], ["N", 0.3333, 0.1667, 0.0687], ["N", 0.5, 0.5, 0.0687], ["N", 0.6667, 0.8333, 0.0687], ["N", 0.5, 0.0, 0.0687], ["N", 0.6667, 0.3333, 0.0687], ["N", 0.8333, 0.6667, 0.0687], ["N", 0.8333, 0.1667, 0.0687], ["Ga", 0.0, 0.5, 0.1102], ["Ga", 0.1667, 0.8333, 0.1102], ["Ga", 0.0, 0.0, 0.1102], ["Ga", 0.1667, 0.3333, 0.1102], ["Ga", 0.3333, 0.6667, 0.1102], ["Ga", 0.3333, 0.1667, 0.1102], ["Ga", 0.5, 0.5, 0.1102], ["Ga", 0.6667, 0.8333, 0.1102], ["Ga", 0.5, 0.0, 0.1102], ["Ga", 0.6667, 0.3333, 0.1102], ["Ga", 0.8333, 0.6667, 0.1102], ["Ga", 0.8333, 0.1667, 0.1102], ["N", 0.1667, 0.6667, 0.1238], ["N", 0.3333, 1.0, 0.1238], ["N", 0.1667, 0.1667, 0.1238], ["N", 0.3333, 0.5, 0.1238], ["N", 0.5, 0.8333, 0.1238], ["N", 0.5, 0.3333, 0.1238], ["N", 0.6667, 0.6667, 0.1238], ["N", 0.8333, 1.0, 0.1238], ["N", 0.6667, 0.1667, 0.1238], ["N", 0.8333, 0.5, 0.1238], ["N", 0.0, 0.8333, 0.1238], ["N", 1.0, 0.3333, 0.1238], ["Ga", 0.1667, 0.6667, 0.1654], ["Ga", 0.3333, 1.0, 0.1654], ["Ga", 0.1667, 0.1667, 0.1654], ["Ga", 0.3333, 0.5, 0.1654], ["Ga", 0.5, 0.8333, 0.1654], ["Ga", 0.5, 0.3333, 0.1654], ["Ga", 0.6667, 0.6667, 0.1654], ["Ga", 0.8333, 1.0, 0.1654], ["Ga", 0.6667, 0.1667, 0.1654], ["Ga", 0.8333, 0.5, 0.1654], ["Ga", 0.0, 0.8333, 0.1654], ["Ga", 1.0, 0.3333, 0.1654], ["N", 0.0, 0.5, 0.179], ["N", 0.1667, 0.8333, 0.179], ["N", 0.0, 0.0, 0.179], ["N", 0.1667, 0.3333, 0.179], ["N", 0.3333, 0.6667, 0.179], ["N", 0.3333, 0.1667, 0.179], ["N", 0.5, 0.5, 0.179], ["N", 0.6667, 0.8333, 0.179], ["N", 0.5, 0.0, 0.179], ["N", 0.6667, 0.3333, 0.179], ["N", 0.8333, 0.6667, 0.179], ["N", 0.8333, 0.1667, 0.179], ["Ga", 0.0, 0.5, 0.2205], ["Ga", 0.1667, 0.8333, 0.2205], ["Ga", 0.0, 0.0, 0.2205], ["Ga", 0.1667, 0.3333, 0.2205], ["Ga", 0.3333, 0.6667, 0.2205], ["Ga", 0.3333, 0.1667, 0.2205], ["Ga", 0.5, 0.5, 0.2205], ["Ga", 0.6667, 0.8333, 0.2205], ["Ga", 0.5, 0.0, 0.2205], ["Ga", 0.6667, 0.3333, 0.2205], ["Ga", 0.8333, 0.6667, 0.2205], ["Ga", 0.8333, 0.1667, 0.2205], ["N", 0.1667, 0.6667, 0.2341], ["N", 0.3333, 1.0, 0.2341], ["N", 0.1667, 0.1667, 0.2341], ["N", 0.3333, 0.5, 0.2341], ["N", 0.5, 0.8333, 0.2341], ["N", 0.5, 0.3333, 0.2341], ["N", 0.6667, 0.6667, 0.2341], ["N", 0.8333, 1.0, 0.2341], ["N", 0.6667, 0.1667, 0.2341], ["N", 0.8333, 0.5, 0.2341], ["N", 0.0, 0.8333, 0.2341], ["N", 1.0, 0.3333, 0.2341], ["H", 0.3333, 1.0, 0.2557], ["H", 0.1667, 0.1667, 0.2557], ["H", 0.3333, 0.5, 0.2557], ["H", 0.5, 0.8333, 0.2557], ["H", 0.6667, 0.6667, 0.2557], ["H", 0.6667, 0.1667, 0.2557], ["H", 0.8333, 0.5, 0.2557], ["H", 0.0, 0.8333, 0.2557], ["H", 1.0, 0.3333, 0.2557], ["O", 0.0537, 0.1792, 0.6906], ["N", 0.7636, 0.2597, 0.7898], ["O", 0.907, 0.4779, 0.7467], ["O", 0.0802, 0.5961, 0.8781], ["Ga", 0.5645, 0.9861, 0.7306], ["Al", 0.6982, 0.6903, 0.9416], ["N", 0.8409, 0.169, 0.6422], ["O", 0.2311, 0.4366, 0.8653], ["O", 0.2945, 0.2759, 0.8239], ["O", 0.3454, 0.1813, 0.691], ["N", 0.5537, 0.1506, 0.6761], ["Al", 0.2909, 0.5294, 0.6564], ["Al", 0.5933, 0.4209, 0.7438], ["O", 0.4816, 0.9417, 0.9602], ["O", 0.0154, 0.3359, 0.7417], ["Al", 0.3656, 0.0366, 0.6904], ["O", 0.5139, 0.493, 0.8129], ["Al", 0.1732, 0.783, 0.8884], ["Ga", 0.6692, 0.0938, 0.8685], ["Al", 0.325, 0.5907, 0.7835], ["N", 0.8028, 0.1514, 0.9542], ["N", 0.843, 0.2738, 0.8619], ["O", 0.3289, 0.7682, 0.8619], ["N", 0.87, 0.8891, 0.6827], ["Al", 0.5208, 0.3894, 0.9493], ["Al", 0.9165, 0.318, 0.9362], ["Al", 0.1209, 0.0034, 0.8832], ["Al", 0.6408, 0.644, 0.795], ["N", 0.5042, 0.2894, 0.7718], ["O", 0.9826, 0.8535, 0.8576], ["O", 0.3127, 0.5731, 0.8221], ["O", 0.6623, 0.3667, 0.6334], ["Al", 0.9074, 0.5521, 0.7118], ["Al", 0.1956, 0.5718, 0.8506], ["O", 0.3131, 0.4191, 0.7765], ["O", 0.1887, 0.8824, 0.687], ["O", 0.9766, 0.9808, 0.6332], ["Ga", 0.9934, 0.8192, 0.6935], ["O", 0.5417, 0.9603, 0.7697], ["Ga", 0.9312, 0.0748, 0.6611], ["Al", 0.2505, 0.7581, 0.6959], ["Al", 0.8031, 0.5215, 0.6519], ["N", 0.9863, 0.2136, 0.8178], ["O", 0.6037, 0.5017, 0.9198], ["O", 0.5167, 0.6961, 0.7823], ["O", 0.292, 0.574, 0.74], ["O", 0.1051, 0.621, 0.7127], ["O", 0.5073, 0.9357, 0.6332], ["O", 0.0741, 0.3528, 0.9181], ["Al", 0.3993, 0.3386, 0.7927], ["O", 0.8713, 0.3736, 0.6858], ["Al", 0.6657, 0.3609, 0.7931], ["Al", 0.6907, 0.8624, 0.8886], ["Ga", 0.6469, 0.0747, 0.6551], ["N", 0.0768, 0.1416, 0.8673], ["O", 0.0168, 0.9987, 0.8096], ["Al", 0.3096, 0.7921, 0.9503], ["N", 0.855, 0.676, 0.9574], ["O", 0.9475, 0.0781, 0.7549], ["Al", 0.1954, 0.1662, 0.9479], ["O", 0.5084, 0.7026, 0.8906], ["Al", 0.0426, 0.2002, 0.7299], ["Al", 0.1096, 0.5292, 0.743], ["Al", 0.6996, 0.8476, 0.6984], ["O", 0.8119, 0.567, 0.8726], ["O", 0.6881, 0.8397, 0.6329], ["Al", 0.4954, 0.5376, 0.8979], ["Al", 0.2419, 0.2556, 0.6907], ["Al", 0.1178, 0.1633, 0.829], ["O", 0.5384, 0.5417, 0.9655], ["O", 0.8469, 0.4122, 0.9152], ["O", 0.581, 0.6918, 0.6812], ["O", 0.934, 0.7262, 0.7295], ["O", 0.6561, 0.8796, 0.7323], ["Al", 0.8937, 0.4601, 0.8788], ["Al", 0.3691, 0.4597, 0.8388], ["Al", 0.8272, 0.497, 0.9464], ["Al", 0.8438, 0.2977, 0.7531], ["O", 0.1671, 0.6082, 0.7773], ["O", 0.1789, 0.3081, 0.9631], ["Al", 0.65, 0.986, 0.9427], ["O", 0.5082, 0.4841, 0.8639], ["O", 0.3459, 0.4323, 0.6795], ["Al", 0.6711, 0.5254, 0.8459], ["Al", 0.0313, 0.8323, 0.9456], ["O", 0.7382, 0.9842, 0.7979], ["Al", 0.9219, 0.1509, 0.8555], ["O", 0.3696, 0.226, 0.9609], ["O", 0.3688, 0.224, 0.6359], ["O", 0.9183, 0.639, 0.6789], ["N", 0.6369, 0.4472, 0.6815], ["N", 0.2906, 0.624, 0.9596], ["Al", 0.6486, 0.86, 0.7696], ["Al", 0.888, 0.7437, 0.887], ["Al", 0.9521, 0.3606, 0.6539], ["O", 0.0393, 0.5252, 0.8264], ["Al", 0.3333, 0.4446, 0.74], ["O", 0.1238, 0.4005, 0.6473], ["Ga", 0.9052, 0.332, 0.8203], ["O", 0.1733, 0.8218, 0.9628], ["O", 0.2254, 0.2768, 0.7279], ["Al", 0.1749, 0.2979, 0.8931], ["O", 0.7137, 0.5405, 0.7721], ["N", 0.6927, 0.4293, 0.7113], ["N", 0.7686, 0.7788, 0.9066], ["O", 0.2585, 0.9587, 0.869], ["O", 0.6635, 0.3713, 0.9619], ["O", 0.3316, 0.6961, 0.6722], ["Al", 0.5261, 0.5227, 0.6905], ["Al", 0.8257, 0.8179, 0.6453], ["Al", 0.1013, 0.6763, 0.8025], ["O", 0.7492, 0.6935, 0.8269], ["O", 0.2368, 0.8294, 0.8149], ["O", 0.9538, 0.4586, 0.9622], ["O", 0.8077, 0.6632, 0.6319], ["N", 0.0562, 0.8323, 0.9074], ["O", 0.6299, 0.9369, 0.6801], ["O", 0.1943, 0.1514, 0.9115], ["Al", 0.5155, 0.2797, 0.6577], ["O", 0.6906, 0.3996, 0.8284], ["Al", 0.699, 0.2737, 0.6991], ["O", 0.5385, 0.0332, 0.8346], ["Al", 0.8703, 0.7066, 0.7637], ["O", 0.0644, 0.9992, 0.9616], ["Al", 0.9324, 0.822, 0.822], ["Al", 0.9196, 0.067, 0.7911], ["Al", 0.6331, 0.0661, 0.7992], ["Al", 0.5195, 0.7839, 0.6523], ["O", 0.3949, 0.9191, 0.7129], ["O", 0.7759, 0.7918, 0.7743], ["Al", 0.4336, 0.8079, 0.893], ["O", 0.7103, 0.1774, 0.7288], ["O", 0.2999, 0.7976, 0.9138], ["O", 0.6696, 0.8342, 0.9577], ["O", 0.7665, 0.9886, 0.8605], ["Al", 0.2309, 0.4604, 0.9409], ["O", 0.9736, 0.7271, 0.7948], ["N", 0.422, 0.6168, 0.6282], ["O", 0.9349, 0.4859, 0.634], ["N", 0.6036, 0.9682, 0.9021], ["O", 0.3326, 0.431, 0.915], ["Al", 0.3477, 0.918, 0.8416], ["O", 0.503, 0.4987, 0.7282]]}, "definitions": "The barrier for holes is the channel's valence edge less the insulator's, and that for electrons is the insulator's conduction edge less the channel's. By our own rule, the glass's valence edge passes over one filled level for every 20 anions, which in oxides usually puts it 0.2 to 0.7 eV under the highest, and with nitrogen can put it further. Its conduction edge passes over up to as many empty levels that are spread over fewer than ten atoms.", "run_times": ["r²SCAN and HSE06 on the channel's crystal (4 atoms): 11 s on 16 vCPUs (Intel Xeon).", "melt, quench and vibrations of the glass with PET-MAD, 6 runs (123 atoms): 2,858 to 3,251 s each on 4 vCPUs (AMD EPYC).", "r²SCAN relaxation of the glass in the DFT code, 6 runs (123 atoms): 129 to 983 s each on 16 vCPUs (Intel Xeon).", "levels of the glass in the DFT code, once with HSE06 and twice with dielectric-dependent PBE0, 6 runs (123 atoms): 217 to 362 s each on 16 vCPUs (Intel Xeon).", "melt and quench of the insulator on the channel with PET-MAD, 10 runs (311 atoms): 717 to 1,972 s each on 16 vCPUs (AMD EPYC, Intel Xeon).", "r²SCAN relaxation of the stack in the DFT code, 10 runs (401 atoms): 360 to 924 s each on 16 vCPUs (Intel Xeon)."]}